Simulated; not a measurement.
{"material": "amorphous Ti₀.₅Zr₀.₅O₁.₄₅N₀.₃₆ on GaN", "family": "amorphous insulators on GaN and silicon carbide", "design": {"channel": "GaN", "host": "Zr", "guest": "Ti", "share": 0.5, "nitrogen": 0.2}, "what": "one periodic stack of amorphous Ti₀.₅Zr₀.₅O₁.₄₅N₀.₃₆ and GaN(0001), with two interfaces", "formula": "Ga120Ti20Zr20H18N136O65", "method": "Quenched from the melt with the learned potential PET-MAD, and partly relaxed in r²SCAN with the channel's inner planes held. The barriers use this stack's line-up, HSE06 edges for the channel, and dielectric-dependent PBE0 edges for the vibrating glass. The channel is two mirrored halves, whose backs are capped with hydrogen and face each other across a gap.", "check_against_measurements": {"summary": "Barriers for holes were compared with 18 photoemission values from three groups, mostly of simple oxides on GaN. A change of insulator within one group's values was 0.63 eV off, against 1.03 eV for predicting no change, but among the metal oxides alone it was hardly better than predicting no change. Barriers for electrons failed the same check (1.6 eV off, no better than no change), and oxynitrides, the interface's own dipole and the other properties are unchecked.", "properties": {"barrier for holes": {"bar": "missed, with an error in a change of 0.63 eV, where 0.5 was allowed and predicting no change gives 1.03", "least_change_taken_as_resolved": "0.65 eV"}}, "failed": {"barrier for electrons": "an error in a change of 1.63 eV, against a bar of 0.50 and 1.60 for predicting no change"}}, "known_limit": "Against 12 measured cases on GaN and SiC, ten of this method's conduction edges were within about 0.8 eV, as often high as low. MgO's was about 3 eV too low, and that of an oxide of Al and Ti 1.5 eV too high. So a change in the barrier for electrons between insulators was no better than predicting none.", "caveats": ["By our own rule, a cell is partly crystallised if its cations' strongest Bragg peak is over half a perfect crystal's. Glassy ones have 0.15 to 0.4 of it, and some lie between.", "The hybrid's gaps of these glasses can miss those of real films by about 2 eV either way. Silica's is 9.9 eV against a measured 8.9 (Afanas'ev and Stesmans, 2000), and MgO's barriers on GaN are 2.3 eV for holes and 0.1 for electrons, against a measured 1.2 and 2.8 (Supardan and colleagues, 2019)."], "against_photoemission": "This very pair wasn't compared. In the check's TiO₂ on GaN, the insulator's conduction edge over the channel's valence edge is 0.53 eV above one group's measured value, and the barrier for holes is 0.34 eV above one group's measured value. In the check's ZrO₂ on GaN, the insulator's conduction edge over the channel's valence edge is 0.32 eV below one group's measured value, and the barrier for holes is 0.75 eV above one group's measured value. Nitrogen moves the valence edge, and this design may miss by another amount.", "quench_ps": 13.8, "partly_crystallised": false, "strongest_bragg_peak_of_the_cations": 0.309, "barriers_ev": {"electrons": 0.658, "holes": 0.004}, "r2scan_gap_at_one_k_point_ev": 2.029, "largest_force_left_ev_angstrom": 0.043, "structure_from_learned_potential": {"lattice_angstrom": [[9.567, 5.524, 0.0], [-9.567, 5.524, 0.0], [0.0, 0.0, 46.415]], "sites_fractional": [["Ga", 0.0007, 0.4978, 0.6046], ["Ga", 0.1693, 0.8318, 0.6023], ["Ga", 0.0005, 0.0005, 0.6032], ["Ga", 0.1664, 0.33, 0.6062], ["Ga", 0.3302, 0.6604, 0.6046], ["Ga", 0.328, 0.1628, 0.6039], ["Ga", 0.4995, 0.5001, 0.6056], ["Ga", 0.6645, 0.8326, 0.6048], ["Ga", 0.5001, 0.001, 0.6035], ["Ga", 0.6708, 0.3362, 0.6033], ["Ga", 0.8334, 0.6692, 0.6056], ["Ga", 0.8327, 0.1646, 0.6035], ["N", 0.166, 0.6632, 0.5904], ["N", 0.3339, 0.9996, 0.5901], ["N", 0.1656, 0.1675, 0.5894], ["N", 0.3324, 0.4959, 0.5909], ["N", 0.4964, 0.8299, 0.5911], ["N", 0.5001, 0.3328, 0.5912], ["N", 0.6661, 0.6666, 0.5911], ["N", 0.8308, 0.9971, 0.5906], ["N", 0.6681, 0.1683, 0.5903], ["N", 0.8368, 0.504, 0.5909], ["N", 0.0006, 0.8315, 0.5901], ["N", 0.001, 0.3322, 0.5908], ["Ga", 0.1666, 0.6657, 0.5483], ["Ga", 0.3336, 0.0004, 0.5481], ["Ga", 0.1667, 0.1674, 0.5482], ["Ga", 0.333, 0.4989, 0.5489], ["Ga", 0.4994, 0.8324, 0.5488], ["Ga", 0.4998, 0.3336, 0.5489], ["Ga", 0.6666, 0.6665, 0.5489], ["Ga", 0.8329, 0.9994, 0.5485], ["Ga", 0.6671, 0.1671, 0.5482], ["Ga", 0.8343, 0.5012, 0.5487], ["Ga", 0.9996, 0.8327, 0.5484], ["Ga", 0.0009, 0.3334, 0.5488], ["N", 0.0, 0.5, 0.5347], ["N", 0.1667, 0.8333, 0.5347], ["N", 0.0, 0.0, 0.5347], ["N", 0.1667, 0.3333, 0.5347], ["N", 0.3333, 0.6667, 0.5347], ["N", 0.3333, 0.1667, 0.5347], ["N", 0.5, 0.5, 0.5347], ["N", 0.6667, 0.8333, 0.5347], ["N", 0.5, 0.0, 0.5347], ["N", 0.6667, 0.3333, 0.5347], ["N", 0.8333, 0.6667, 0.5347], ["N", 0.8333, 0.1667, 0.5347], ["Ga", 0.0, 0.5, 0.4926], ["Ga", 0.1667, 0.8333, 0.4926], ["Ga", 0.0, 0.0, 0.4926], ["Ga", 0.1667, 0.3333, 0.4926], ["Ga", 0.3333, 0.6667, 0.4926], ["Ga", 0.3333, 0.1667, 0.4926], ["Ga", 0.5, 0.5, 0.4926], ["Ga", 0.6667, 0.8333, 0.4926], ["Ga", 0.5, 0.0, 0.4926], ["Ga", 0.6667, 0.3333, 0.4926], ["Ga", 0.8333, 0.6667, 0.4926], ["Ga", 0.8333, 0.1667, 0.4926], ["N", 0.1667, 0.6667, 0.4788], ["N", 0.3333, 1.0, 0.4788], ["N", 0.1667, 0.1667, 0.4788], ["N", 0.3333, 0.5, 0.4788], ["N", 0.5, 0.8333, 0.4788], ["N", 0.5, 0.3333, 0.4788], ["N", 0.6667, 0.6667, 0.4788], ["N", 0.8333, 1.0, 0.4788], ["N", 0.6667, 0.1667, 0.4788], ["N", 0.8333, 0.5, 0.4788], ["N", 0.0, 0.8333, 0.4788], ["N", 1.0, 0.3333, 0.4788], ["Ga", 0.1667, 0.6667, 0.4366], ["Ga", 0.3333, 1.0, 0.4366], ["Ga", 0.1667, 0.1667, 0.4366], ["Ga", 0.3333, 0.5, 0.4366], ["Ga", 0.5, 0.8333, 0.4366], ["Ga", 0.5, 0.3333, 0.4366], ["Ga", 0.6667, 0.6667, 0.4366], ["Ga", 0.8333, 1.0, 0.4366], ["Ga", 0.6667, 0.1667, 0.4366], ["Ga", 0.8333, 0.5, 0.4366], ["Ga", 0.0, 0.8333, 0.4366], ["Ga", 1.0, 0.3333, 0.4366], ["N", 0.0, 0.5, 0.4228], ["N", 0.1667, 0.8333, 0.4228], ["N", 0.0, 0.0, 0.4228], ["N", 0.1667, 0.3333, 0.4228], ["N", 0.3333, 0.6667, 0.4228], ["N", 0.3333, 0.1667, 0.4228], ["N", 0.5, 0.5, 0.4228], ["N", 0.6667, 0.8333, 0.4228], ["N", 0.5, 0.0, 0.4228], ["N", 0.6667, 0.3333, 0.4228], ["N", 0.8333, 0.6667, 0.4228], ["N", 0.8333, 0.1667, 0.4228], ["Ga", 0.0, 0.5, 0.3807], ["Ga", 0.1667, 0.8333, 0.3807], ["Ga", 0.0, 0.0, 0.3807], ["Ga", 0.1667, 0.3333, 0.3807], ["Ga", 0.3333, 0.6667, 0.3807], ["Ga", 0.3333, 0.1667, 0.3807], ["Ga", 0.5, 0.5, 0.3807], ["Ga", 0.6667, 0.8333, 0.3807], ["Ga", 0.5, 0.0, 0.3807], ["Ga", 0.6667, 0.3333, 0.3807], ["Ga", 0.8333, 0.6667, 0.3807], ["Ga", 0.8333, 0.1667, 0.3807], ["N", 0.1667, 0.6667, 0.3669], ["N", 0.3333, 1.0, 0.3669], ["N", 0.1667, 0.1667, 0.3669], ["N", 0.3333, 0.5, 0.3669], ["N", 0.5, 0.8333, 0.3669], ["N", 0.5, 0.3333, 0.3669], ["N", 0.6667, 0.6667, 0.3669], ["N", 0.8333, 1.0, 0.3669], ["N", 0.6667, 0.1667, 0.3669], ["N", 0.8333, 0.5, 0.3669], ["N", 0.0, 0.8333, 0.3669], ["N", 1.0, 0.3333, 0.3669], ["H", 0.3333, 1.0, 0.3449], ["H", 0.1667, 0.1667, 0.3449], ["H", 0.3333, 0.5, 0.3449], ["H", 0.5, 0.8333, 0.3449], ["H", 0.6667, 0.6667, 0.3449], ["H", 0.6667, 0.1667, 0.3449], ["H", 0.8333, 0.5, 0.3449], ["H", 0.0, 0.8333, 0.3449], ["H", 1.0, 0.3333, 0.3449], ["Ga", 0.0034, 0.5037, 0.9995], ["Ga", 0.1681, 0.8367, 0.0009], ["Ga", 0.0039, 0.0014, 0.9983], ["Ga", 0.1643, 0.3378, 0.9965], ["Ga", 0.3352, 0.6696, 0.0009], ["Ga", 0.3357, 0.1706, 0.0006], ["Ga", 0.5019, 0.5055, 0.0006], ["Ga", 0.6696, 0.8353, 0.9991], ["Ga", 0.4999, 0.9957, 0.0033], ["Ga", 0.6667, 0.3344, 0.0073], ["Ga", 0.8361, 0.6715, 1.0], ["Ga", 0.8368, 0.1733, 0.9982], ["N", 0.1679, 0.669, 0.0144], ["N", 0.3351, 0.003, 0.015], ["N", 0.168, 0.1727, 0.012], ["N", 0.3316, 0.4997, 0.0131], ["N", 0.5033, 0.8308, 0.0152], ["N", 0.5018, 0.3387, 0.0145], ["N", 0.6691, 0.6697, 0.0141], ["N", 0.8365, 0.0051, 0.0118], ["N", 0.6678, 0.1672, 0.014], ["N", 0.8353, 0.5021, 0.0134], ["N", 0.0018, 0.8361, 0.0147], ["N", 0.0018, 0.3372, 0.0135], ["Ga", 0.1671, 0.6672, 0.0561], ["Ga", 0.3328, 1.0, 0.0565], ["Ga", 0.1661, 0.1677, 0.0549], ["Ga", 0.3321, 0.4992, 0.0554], ["Ga", 0.5005, 0.8318, 0.0566], ["Ga", 0.4986, 0.334, 0.057], ["Ga", 0.6671, 0.6675, 0.0559], ["Ga", 0.8341, 0.0005, 0.0549], ["Ga", 0.6676, 0.1654, 0.0569], ["Ga", 0.8359, 0.5025, 0.0565], ["Ga", 0.0006, 0.8343, 0.0561], ["Ga", 0.0011, 0.3339, 0.0554], ["N", 0.0, 0.5, 0.0697], ["N", 0.1667, 0.8333, 0.0697], ["N", 0.0, 0.0, 0.0697], ["N", 0.1667, 0.3333, 0.0697], ["N", 0.3333, 0.6667, 0.0697], ["N", 0.3333, 0.1667, 0.0697], ["N", 0.5, 0.5, 0.0697], ["N", 0.6667, 0.8333, 0.0697], ["N", 0.5, 0.0, 0.0697], ["N", 0.6667, 0.3333, 0.0697], ["N", 0.8333, 0.6667, 0.0697], ["N", 0.8333, 0.1667, 0.0697], ["Ga", 0.0, 0.5, 0.1119], ["Ga", 0.1667, 0.8333, 0.1119], ["Ga", 0.0, 0.0, 0.1119], ["Ga", 0.1667, 0.3333, 0.1119], ["Ga", 0.3333, 0.6667, 0.1119], ["Ga", 0.3333, 0.1667, 0.1119], ["Ga", 0.5, 0.5, 0.1119], ["Ga", 0.6667, 0.8333, 0.1119], ["Ga", 0.5, 0.0, 0.1119], ["Ga", 0.6667, 0.3333, 0.1119], ["Ga", 0.8333, 0.6667, 0.1119], ["Ga", 0.8333, 0.1667, 0.1119], ["N", 0.1667, 0.6667, 0.1257], ["N", 0.3333, 1.0, 0.1257], ["N", 0.1667, 0.1667, 0.1257], ["N", 0.3333, 0.5, 0.1257], ["N", 0.5, 0.8333, 0.1257], ["N", 0.5, 0.3333, 0.1257], ["N", 0.6667, 0.6667, 0.1257], ["N", 0.8333, 1.0, 0.1257], ["N", 0.6667, 0.1667, 0.1257], ["N", 0.8333, 0.5, 0.1257], ["N", 0.0, 0.8333, 0.1257], ["N", 1.0, 0.3333, 0.1257], ["Ga", 0.1667, 0.6667, 0.1679], ["Ga", 0.3333, 1.0, 0.1679], ["Ga", 0.1667, 0.1667, 0.1679], ["Ga", 0.3333, 0.5, 0.1679], ["Ga", 0.5, 0.8333, 0.1679], ["Ga", 0.5, 0.3333, 0.1679], ["Ga", 0.6667, 0.6667, 0.1679], ["Ga", 0.8333, 1.0, 0.1679], ["Ga", 0.6667, 0.1667, 0.1679], ["Ga", 0.8333, 0.5, 0.1679], ["Ga", 0.0, 0.8333, 0.1679], ["Ga", 1.0, 0.3333, 0.1679], ["N", 0.0, 0.5, 0.1817], ["N", 0.1667, 0.8333, 0.1817], ["N", 0.0, 0.0, 0.1817], ["N", 0.1667, 0.3333, 0.1817], ["N", 0.3333, 0.6667, 0.1817], ["N", 0.3333, 0.1667, 0.1817], ["N", 0.5, 0.5, 0.1817], ["N", 0.6667, 0.8333, 0.1817], ["N", 0.5, 0.0, 0.1817], ["N", 0.6667, 0.3333, 0.1817], ["N", 0.8333, 0.6667, 0.1817], ["N", 0.8333, 0.1667, 0.1817], ["Ga", 0.0, 0.5, 0.2238], ["Ga", 0.1667, 0.8333, 0.2238], ["Ga", 0.0, 0.0, 0.2238], ["Ga", 0.1667, 0.3333, 0.2238], ["Ga", 0.3333, 0.6667, 0.2238], ["Ga", 0.3333, 0.1667, 0.2238], ["Ga", 0.5, 0.5, 0.2238], ["Ga", 0.6667, 0.8333, 0.2238], ["Ga", 0.5, 0.0, 0.2238], ["Ga", 0.6667, 0.3333, 0.2238], ["Ga", 0.8333, 0.6667, 0.2238], ["Ga", 0.8333, 0.1667, 0.2238], ["N", 0.1667, 0.6667, 0.2376], ["N", 0.3333, 1.0, 0.2376], ["N", 0.1667, 0.1667, 0.2376], ["N", 0.3333, 0.5, 0.2376], ["N", 0.5, 0.8333, 0.2376], ["N", 0.5, 0.3333, 0.2376], ["N", 0.6667, 0.6667, 0.2376], ["N", 0.8333, 1.0, 0.2376], ["N", 0.6667, 0.1667, 0.2376], ["N", 0.8333, 0.5, 0.2376], ["N", 0.0, 0.8333, 0.2376], ["N", 1.0, 0.3333, 0.2376], ["H", 0.3333, 1.0, 0.2596], ["H", 0.1667, 0.1667, 0.2596], ["H", 0.3333, 0.5, 0.2596], ["H", 0.5, 0.8333, 0.2596], ["H", 0.6667, 0.6667, 0.2596], ["H", 0.6667, 0.1667, 0.2596], ["H", 0.8333, 0.5, 0.2596], ["H", 0.0, 0.8333, 0.2596], ["H", 1.0, 0.3333, 0.2596], ["N", 0.8398, 0.6856, 0.6476], ["O", 0.4983, 0.5856, 0.7044], ["O", 0.4921, 0.664, 0.9177], ["O", 0.1297, 0.317, 0.7612], ["O", 0.8504, 0.2217, 0.9602], ["O", 0.6706, 0.5166, 0.9062], ["Ti", 0.1642, 0.1446, 0.6654], ["O", 0.0211, 0.5239, 0.9594], ["N", 0.2473, 0.9831, 0.7605], ["O", 0.0232, 0.9845, 0.9592], ["Ti", 0.0683, 0.3564, 0.7978], ["N", 0.7613, 0.8989, 0.7562], ["Zr", 0.8832, 0.0006, 0.8899], ["O", 0.6245, 0.0525, 0.7022], ["O", 0.1155, 0.9709, 0.6901], ["Ti", 0.8603, 0.0074, 0.725], ["Ti", 0.0288, 0.8435, 0.6594], ["O", 0.0026, 0.2017, 0.6962], ["Ti", 0.2784, 0.2059, 0.895], ["Zr", 0.9219, 0.7774, 0.8371], ["Zr", 0.3625, 0.0165, 0.9424], ["O", 0.1692, 0.8149, 0.6429], ["O", 0.067, 0.7314, 0.9113], ["O", 0.8143, 0.4948, 0.7964], ["O", 0.884, 0.2528, 0.7979], ["O", 0.1642, 0.5034, 0.6959], ["O", 0.0309, 0.021, 0.7385], ["N", 0.2343, 0.1106, 0.8017], ["O", 0.0141, 0.6843, 0.6873], ["Ti", 0.8195, 0.0683, 0.7831], ["O", 0.1452, 0.5338, 0.912], ["N", 0.1743, 0.838, 0.9598], ["N", 0.3193, 0.1656, 0.6445], ["O", 0.0956, 0.1458, 0.8862], ["O", 0.9687, 0.6929, 0.7471], ["O", 0.5605, 0.0881, 0.9183], ["Zr", 0.5319, 0.8559, 0.931], ["Ti", 0.9627, 0.5668, 0.7735], ["Ti", 0.7406, 0.4592, 0.8792], ["O", 0.7314, 0.8405, 0.7022], ["N", 0.3488, 0.3756, 0.9119], ["O", 0.3429, 0.8765, 0.8077], ["Ti", 0.9773, 0.2996, 0.6639], ["O", 0.493, 0.9646, 0.9645], ["Zr", 0.1032, 0.8734, 0.7302], ["O", 0.6696, 0.9377, 0.8972], ["O", 0.864, 0.1864, 0.8974], ["O", 0.3395, 0.3209, 0.6913], ["Ti", 0.6575, 0.1112, 0.8878], ["Zr", 0.02, 0.3435, 0.7287], ["O", 0.1563, 0.9248, 0.8448], ["Ti", 0.1537, 0.139, 0.768], ["Zr", 0.6577, 0.5292, 0.7951], ["Zr", 0.6659, 0.6756, 0.6701], ["O", 0.2958, 0.622, 0.6439], ["N", 0.1532, 0.3156, 0.6481], ["Ti", 0.0459, 0.5976, 0.8867], ["N", 0.9201, 0.9558, 0.8504], ["Ti", 0.1816, 0.683, 0.9418], ["O", 0.1383, 0.3174, 0.829], ["N", 0.3384, 0.2241, 0.8573], ["Ti", 0.6171, 0.7447, 0.7378], ["Zr", 0.6985, 0.2431, 0.7286], ["O", 0.8978, 0.4184, 0.7453], ["Ti", 0.5091, 0.2835, 0.8404], ["Zr", 0.8472, 0.5083, 0.6721], ["Zr", 0.124, 0.1305, 0.8379], ["Zr", 0.9718, 0.3449, 0.9301], ["Zr", 0.4964, 0.3124, 0.6634], ["N", 0.8395, 0.1541, 0.7424], ["O", 0.3281, 0.672, 0.9602], ["O", 0.995, 0.0907, 0.7937], ["O", 0.1589, 0.3642, 0.9562], ["O", 0.8789, 0.432, 0.9007], ["O", 0.3402, 0.2672, 0.7505], ["O", 0.3754, 0.1752, 0.9625], ["N", 0.5002, 0.5064, 0.6472], ["O", 0.8606, 0.3441, 0.6932], ["O", 0.4803, 0.3513, 0.8036], ["Ti", 0.3437, 0.4906, 0.9363], ["O", 0.7497, 0.71, 0.8143], ["O", 0.4756, 0.7747, 0.7466], ["O", 0.8414, 0.166, 0.6437], ["O", 0.0272, 0.7639, 0.8009], ["O", 0.6675, 0.9819, 0.8065], ["O", 0.5309, 0.1581, 0.8134], ["O", 0.3383, 0.8281, 0.9152], ["O", 0.9046, 0.6193, 0.8635], ["O", 0.6141, 0.3507, 0.7538], ["O", 0.6827, 0.3635, 0.6435], ["O", 0.6524, 0.8312, 0.6454], ["Zr", 0.213, 0.7001, 0.6758], ["O", 0.2804, 0.0354, 0.9043], ["Ti", 0.2009, 0.9149, 0.8026], ["Zr", 0.5025, 0.4098, 0.7255], ["N", 0.4987, 0.9844, 0.8611], ["O", 0.1883, 0.6958, 0.862], ["O", 0.6598, 0.8263, 0.959], ["O", 0.6411, 0.4687, 0.8457], ["O", 0.2433, 0.8204, 0.7135], ["Zr", 0.3261, 0.4883, 0.6724], ["Ti", 0.9888, 0.825, 0.9411], ["Ti", 0.5192, 0.9885, 0.8217], ["O", 0.5193, 0.0106, 0.6425], ["O", 0.5403, 0.0874, 0.7529], ["O", 0.6875, 0.5174, 0.6935], ["O", 0.5013, 0.5164, 0.9608], ["N", 0.8385, 0.6847, 0.9597], ["N", 0.0263, 0.9984, 0.643], ["Ti", 0.5843, 0.9391, 0.6683], ["O", 0.5968, 0.582, 0.7561], ["N", 0.4287, 0.8031, 0.6856], ["Zr", 0.438, 0.1796, 0.775], ["O", 0.9912, 0.4779, 0.6455], ["Zr", 0.6711, 0.6567, 0.9338], ["Zr", 0.2926, 0.8939, 0.8744], ["Zr", 0.4433, 0.9097, 0.7259], ["O", 0.8597, 0.8297, 0.9123], ["O", 0.0993, 0.5326, 0.7875], ["O", 0.5407, 0.2566, 0.7026], ["O", 0.6384, 0.2636, 0.8698]]}, "structure_after_r2scan": {"lattice_angstrom": [[9.567, 5.524, 0.0], [-9.567, 5.524, 0.0], [0.0, 0.0, 46.415]], "sites_fractional": [["Ga", 0.0005, 0.4975, 0.6047], ["Ga", 0.1686, 0.8315, 0.6023], ["Ga", 0.0002, 0.0003, 0.6032], ["Ga", 0.1665, 0.3305, 0.6063], ["Ga", 0.3294, 0.6601, 0.6041], ["Ga", 0.3271, 0.1622, 0.6048], ["Ga", 0.4993, 0.501, 0.6061], ["Ga", 0.6637, 0.8324, 0.6051], ["Ga", 0.4989, 0.9979, 0.6046], ["Ga", 0.6696, 0.3352, 0.6038], ["Ga", 0.8331, 0.6687, 0.6057], ["Ga", 0.8327, 0.1646, 0.6035], ["N", 0.1652, 0.663, 0.5902], ["N", 0.3341, 0.9996, 0.5905], ["N", 0.1655, 0.1673, 0.5896], ["N", 0.3323, 0.4959, 0.5908], ["N", 0.4964, 0.8292, 0.591], ["N", 0.4994, 0.3326, 0.5917], ["N", 0.6663, 0.6669, 0.5913], ["N", 0.8302, 0.9969, 0.5907], ["N", 0.6662, 0.1664, 0.591], ["N", 0.8359, 0.5028, 0.5911], ["N", 0.0002, 0.8313, 0.5902], ["N", 0.0007, 0.3323, 0.5908], ["Ga", 0.1664, 0.6657, 0.5483], ["Ga", 0.3339, 0.0006, 0.5485], ["Ga", 0.1668, 0.1676, 0.5484], ["Ga", 0.3331, 0.4988, 0.549], ["Ga", 0.4995, 0.8326, 0.5488], ["Ga", 0.4996, 0.3336, 0.5492], ["Ga", 0.6666, 0.6665, 0.5491], ["Ga", 0.8327, 0.9993, 0.5486], ["Ga", 0.6666, 0.1667, 0.5487], ["Ga", 0.8342, 0.5011, 0.5489], ["Ga", 0.9995, 0.8327, 0.5484], ["Ga", 0.001, 0.3335, 0.5488], ["N", 0.0, 0.5, 0.5347], ["N", 0.1667, 0.8333, 0.5347], ["N", 0.0, 0.0, 0.5347], ["N", 0.1667, 0.3333, 0.5347], ["N", 0.3333, 0.6667, 0.5347], ["N", 0.3333, 0.1667, 0.5347], ["N", 0.5, 0.5, 0.5347], ["N", 0.6667, 0.8333, 0.5347], ["N", 0.5, 0.0, 0.5347], ["N", 0.6667, 0.3333, 0.5347], ["N", 0.8333, 0.6667, 0.5347], ["N", 0.8333, 0.1667, 0.5347], ["Ga", 0.0, 0.5, 0.4926], ["Ga", 0.1667, 0.8333, 0.4926], ["Ga", 0.0, 0.0, 0.4926], ["Ga", 0.1667, 0.3333, 0.4926], ["Ga", 0.3333, 0.6667, 0.4926], ["Ga", 0.3333, 0.1667, 0.4926], ["Ga", 0.5, 0.5, 0.4926], ["Ga", 0.6667, 0.8333, 0.4926], ["Ga", 0.5, 0.0, 0.4926], ["Ga", 0.6667, 0.3333, 0.4926], ["Ga", 0.8333, 0.6667, 0.4926], ["Ga", 0.8333, 0.1667, 0.4926], ["N", 0.1667, 0.6667, 0.4788], ["N", 0.3333, 1.0, 0.4788], ["N", 0.1667, 0.1667, 0.4788], ["N", 0.3333, 0.5, 0.4788], ["N", 0.5, 0.8333, 0.4788], ["N", 0.5, 0.3333, 0.4788], ["N", 0.6667, 0.6667, 0.4788], ["N", 0.8333, 1.0, 0.4788], ["N", 0.6667, 0.1667, 0.4788], ["N", 0.8333, 0.5, 0.4788], ["N", 0.0, 0.8333, 0.4788], ["N", 1.0, 0.3333, 0.4788], ["Ga", 0.1667, 0.6667, 0.4366], ["Ga", 0.3333, 1.0, 0.4366], ["Ga", 0.1667, 0.1667, 0.4366], ["Ga", 0.3333, 0.5, 0.4366], ["Ga", 0.5, 0.8333, 0.4366], ["Ga", 0.5, 0.3333, 0.4366], ["Ga", 0.6667, 0.6667, 0.4366], ["Ga", 0.8333, 1.0, 0.4366], ["Ga", 0.6667, 0.1667, 0.4366], ["Ga", 0.8333, 0.5, 0.4366], ["Ga", 0.0, 0.8333, 0.4366], ["Ga", 1.0, 0.3333, 0.4366], ["N", 0.0, 0.5, 0.4228], ["N", 0.1667, 0.8333, 0.4228], ["N", 0.0, 0.0, 0.4228], ["N", 0.1667, 0.3333, 0.4228], ["N", 0.3333, 0.6667, 0.4228], ["N", 0.3333, 0.1667, 0.4228], ["N", 0.5, 0.5, 0.4228], ["N", 0.6667, 0.8333, 0.4228], ["N", 0.5, 0.0, 0.4228], ["N", 0.6667, 0.3333, 0.4228], ["N", 0.8333, 0.6667, 0.4228], ["N", 0.8333, 0.1667, 0.4228], ["Ga", 0.0, 0.5, 0.3807], ["Ga", 0.1667, 0.8333, 0.3807], ["Ga", 0.0, 0.0, 0.3807], ["Ga", 0.1667, 0.3333, 0.3807], ["Ga", 0.3333, 0.6667, 0.3807], ["Ga", 0.3333, 0.1667, 0.3807], ["Ga", 0.5, 0.5, 0.3807], ["Ga", 0.6667, 0.8333, 0.3807], ["Ga", 0.5, 0.0, 0.3807], ["Ga", 0.6667, 0.3333, 0.3807], ["Ga", 0.8333, 0.6667, 0.3807], ["Ga", 0.8333, 0.1667, 0.3807], ["N", 0.1667, 0.6667, 0.3669], ["N", 0.3333, 1.0, 0.3669], ["N", 0.1667, 0.1667, 0.3669], ["N", 0.3333, 0.5, 0.3669], ["N", 0.5, 0.8333, 0.3669], ["N", 0.5, 0.3333, 0.3669], ["N", 0.6667, 0.6667, 0.3669], ["N", 0.8333, 1.0, 0.3669], ["N", 0.6667, 0.1667, 0.3669], ["N", 0.8333, 0.5, 0.3669], ["N", 0.0, 0.8333, 0.3669], ["N", 1.0, 0.3333, 0.3669], ["H", 0.3333, 1.0, 0.3449], ["H", 0.1667, 0.1667, 0.3449], ["H", 0.3333, 0.5, 0.3449], ["H", 0.5, 0.8333, 0.3449], ["H", 0.6667, 0.6667, 0.3449], ["H", 0.6667, 0.1667, 0.3449], ["H", 0.8333, 0.5, 0.3449], ["H", 0.0, 0.8333, 0.3449], ["H", 1.0, 0.3333, 0.3449], ["Ga", 0.0026, 0.5028, 0.9993], ["Ga", 0.1671, 0.8358, 0.0003], ["Ga", 0.0029, 0.0008, 0.9981], ["Ga", 0.1638, 0.3372, 0.9964], ["Ga", 0.3342, 0.669, 0.0003], ["Ga", 0.3348, 0.1688, 0.0002], ["Ga", 0.5009, 0.5044, 0.0003], ["Ga", 0.6678, 0.8343, 0.9987], ["Ga", 0.4979, 0.9946, 0.0025], ["Ga", 0.6661, 0.3336, 0.0066], ["Ga", 0.8347, 0.6708, 0.9997], ["Ga", 0.8361, 0.1728, 0.9983], ["N", 0.1676, 0.6685, 0.0142], ["N", 0.3341, 0.0019, 0.0149], ["N", 0.1677, 0.1719, 0.012], ["N", 0.3313, 0.4996, 0.013], ["N", 0.5021, 0.8304, 0.0149], ["N", 0.5011, 0.3375, 0.0142], ["N", 0.6677, 0.6689, 0.0141], ["N", 0.8354, 0.0041, 0.0118], ["N", 0.6664, 0.166, 0.0138], ["N", 0.8346, 0.5014, 0.0134], ["N", 0.001, 0.8356, 0.0146], ["N", 0.0016, 0.3368, 0.0136], ["Ga", 0.1671, 0.6673, 0.0558], ["Ga", 0.3326, 0.9997, 0.0562], ["Ga", 0.166, 0.1677, 0.0547], ["Ga", 0.3319, 0.4994, 0.0552], ["Ga", 0.5003, 0.8318, 0.0563], ["Ga", 0.4985, 0.3339, 0.0566], ["Ga", 0.6669, 0.6675, 0.0557], ["Ga", 0.8339, 0.0003, 0.0547], ["Ga", 0.6672, 0.1651, 0.0565], ["Ga", 0.8357, 0.5023, 0.0563], ["Ga", 0.0005, 0.8343, 0.0558], ["Ga", 0.0011, 0.334, 0.0553], ["N", 0.0, 0.5, 0.0697], ["N", 0.1667, 0.8333, 0.0697], ["N", 0.0, 0.0, 0.0697], ["N", 0.1667, 0.3333, 0.0697], ["N", 0.3333, 0.6667, 0.0697], ["N", 0.3333, 0.1667, 0.0697], ["N", 0.5, 0.5, 0.0697], ["N", 0.6667, 0.8333, 0.0697], ["N", 0.5, 0.0, 0.0697], ["N", 0.6667, 0.3333, 0.0697], ["N", 0.8333, 0.6667, 0.0697], ["N", 0.8333, 0.1667, 0.0697], ["Ga", 0.0, 0.5, 0.1119], ["Ga", 0.1667, 0.8333, 0.1119], ["Ga", 0.0, 0.0, 0.1119], ["Ga", 0.1667, 0.3333, 0.1119], ["Ga", 0.3333, 0.6667, 0.1119], ["Ga", 0.3333, 0.1667, 0.1119], ["Ga", 0.5, 0.5, 0.1119], ["Ga", 0.6667, 0.8333, 0.1119], ["Ga", 0.5, 0.0, 0.1119], ["Ga", 0.6667, 0.3333, 0.1119], ["Ga", 0.8333, 0.6667, 0.1119], ["Ga", 0.8333, 0.1667, 0.1119], ["N", 0.1667, 0.6667, 0.1257], ["N", 0.3333, 1.0, 0.1257], ["N", 0.1667, 0.1667, 0.1257], ["N", 0.3333, 0.5, 0.1257], ["N", 0.5, 0.8333, 0.1257], ["N", 0.5, 0.3333, 0.1257], ["N", 0.6667, 0.6667, 0.1257], ["N", 0.8333, 1.0, 0.1257], ["N", 0.6667, 0.1667, 0.1257], ["N", 0.8333, 0.5, 0.1257], ["N", 0.0, 0.8333, 0.1257], ["N", 1.0, 0.3333, 0.1257], ["Ga", 0.1667, 0.6667, 0.1679], ["Ga", 0.3333, 1.0, 0.1679], ["Ga", 0.1667, 0.1667, 0.1679], ["Ga", 0.3333, 0.5, 0.1679], ["Ga", 0.5, 0.8333, 0.1679], ["Ga", 0.5, 0.3333, 0.1679], ["Ga", 0.6667, 0.6667, 0.1679], ["Ga", 0.8333, 1.0, 0.1679], ["Ga", 0.6667, 0.1667, 0.1679], ["Ga", 0.8333, 0.5, 0.1679], ["Ga", 0.0, 0.8333, 0.1679], ["Ga", 1.0, 0.3333, 0.1679], ["N", 0.0, 0.5, 0.1817], ["N", 0.1667, 0.8333, 0.1817], ["N", 0.0, 0.0, 0.1817], ["N", 0.1667, 0.3333, 0.1817], ["N", 0.3333, 0.6667, 0.1817], ["N", 0.3333, 0.1667, 0.1817], ["N", 0.5, 0.5, 0.1817], ["N", 0.6667, 0.8333, 0.1817], ["N", 0.5, 0.0, 0.1817], ["N", 0.6667, 0.3333, 0.1817], ["N", 0.8333, 0.6667, 0.1817], ["N", 0.8333, 0.1667, 0.1817], ["Ga", 0.0, 0.5, 0.2238], ["Ga", 0.1667, 0.8333, 0.2238], ["Ga", 0.0, 0.0, 0.2238], ["Ga", 0.1667, 0.3333, 0.2238], ["Ga", 0.3333, 0.6667, 0.2238], ["Ga", 0.3333, 0.1667, 0.2238], ["Ga", 0.5, 0.5, 0.2238], ["Ga", 0.6667, 0.8333, 0.2238], ["Ga", 0.5, 0.0, 0.2238], ["Ga", 0.6667, 0.3333, 0.2238], ["Ga", 0.8333, 0.6667, 0.2238], ["Ga", 0.8333, 0.1667, 0.2238], ["N", 0.1667, 0.6667, 0.2376], ["N", 0.3333, 1.0, 0.2376], ["N", 0.1667, 0.1667, 0.2376], ["N", 0.3333, 0.5, 0.2376], ["N", 0.5, 0.8333, 0.2376], ["N", 0.5, 0.3333, 0.2376], ["N", 0.6667, 0.6667, 0.2376], ["N", 0.8333, 1.0, 0.2376], ["N", 0.6667, 0.1667, 0.2376], ["N", 0.8333, 0.5, 0.2376], ["N", 0.0, 0.8333, 0.2376], ["N", 1.0, 0.3333, 0.2376], ["H", 0.3333, 1.0, 0.2596], ["H", 0.1667, 0.1667, 0.2596], ["H", 0.3333, 0.5, 0.2596], ["H", 0.5, 0.8333, 0.2596], ["H", 0.6667, 0.6667, 0.2596], ["H", 0.6667, 0.1667, 0.2596], ["H", 0.8333, 0.5, 0.2596], ["H", 0.0, 0.8333, 0.2596], ["H", 1.0, 0.3333, 0.2596], ["N", 0.8394, 0.6831, 0.6477], ["O", 0.5042, 0.5873, 0.7054], ["O", 0.488, 0.6577, 0.9175], ["O", 0.1303, 0.3247, 0.7613], ["O", 0.8475, 0.2196, 0.9604], ["O", 0.6623, 0.5097, 0.9063], ["Ti", 0.1541, 0.145, 0.6656], ["O", 0.0195, 0.5226, 0.9596], ["N", 0.2768, 0.9427, 0.7608], ["O", 0.0178, 0.9824, 0.9591], ["Ti", 0.0493, 0.3372, 0.799], ["N", 0.7666, 0.8914, 0.7563], ["Zr", 0.8778, 0.9942, 0.8892], ["O", 0.6056, 0.0415, 0.7031], ["O", 0.0913, 0.9649, 0.6914], ["Ti", 0.865, 0.9985, 0.7256], ["Ti", 0.024, 0.8426, 0.6599], ["O", 0.0114, 0.2013, 0.6956], ["Ti", 0.273, 0.1985, 0.8932], ["Zr", 0.9173, 0.7707, 0.8365], ["Zr", 0.3594, 0.0138, 0.9404], ["O", 0.1636, 0.8152, 0.6427], ["O", 0.0582, 0.727, 0.912], ["O", 0.8075, 0.4915, 0.7958], ["O", 0.8628, 0.2421, 0.7981], ["O", 0.1595, 0.5006, 0.6957], ["O", 0.0434, 0.0155, 0.7417], ["N", 0.2198, 0.0925, 0.7975], ["O", 0.0142, 0.6826, 0.6876], ["Ti", 0.8076, 0.0626, 0.7822], ["O", 0.137, 0.5296, 0.912], ["N", 0.1706, 0.8363, 0.9593], ["N", 0.3144, 0.166, 0.6454], ["O", 0.0902, 0.1366, 0.8851], ["O", 0.987, 0.6886, 0.7463], ["O", 0.5617, 0.0908, 0.9188], ["Zr", 0.5247, 0.8499, 0.9305], ["Ti", 0.9612, 0.5595, 0.7746], ["Ti", 0.7323, 0.4537, 0.8789], ["O", 0.727, 0.8432, 0.7022], ["N", 0.3437, 0.365, 0.912], ["O", 0.3265, 0.8626, 0.8196], ["Ti", 0.9803, 0.3002, 0.6639], ["O", 0.4849, 0.9591, 0.964], ["Zr", 0.1147, 0.8696, 0.73], ["O", 0.6685, 0.9359, 0.8983], ["O", 0.865, 0.1837, 0.8977], ["O", 0.3439, 0.3286, 0.692], ["Ti", 0.66, 0.1133, 0.8885], ["Zr", 0.0189, 0.3429, 0.728], ["O", 0.1447, 0.9221, 0.8437], ["Ti", 0.1499, 0.1538, 0.7674], ["Zr", 0.6491, 0.5227, 0.7958], ["Zr", 0.6672, 0.6761, 0.6705], ["O", 0.2924, 0.6217, 0.6431], ["N", 0.1554, 0.3193, 0.648], ["Ti", 0.0359, 0.5938, 0.8874], ["N", 0.9122, 0.9493, 0.8493], ["Ti", 0.1781, 0.6804, 0.9414], ["O", 0.1247, 0.3064, 0.8304], ["N", 0.3315, 0.2159, 0.8553], ["Ti", 0.6102, 0.7399, 0.7382], ["Zr", 0.6956, 0.2387, 0.7281], ["O", 0.8952, 0.41, 0.746], ["Ti", 0.5035, 0.2753, 0.8395], ["Zr", 0.8464, 0.5061, 0.6721], ["Zr", 0.1151, 0.1184, 0.8367], ["Zr", 0.9672, 0.3414, 0.93], ["Zr", 0.492, 0.3106, 0.6638], ["N", 0.8405, 0.1452, 0.7409], ["O", 0.3251, 0.6696, 0.9599], ["O", 0.991, 0.1063, 0.7935], ["O", 0.1577, 0.3625, 0.9564], ["O", 0.8697, 0.425, 0.901], ["O", 0.3348, 0.2529, 0.7491], ["O", 0.37, 0.1675, 0.9621], ["N", 0.5001, 0.5084, 0.6477], ["O", 0.8603, 0.3404, 0.6933], ["O", 0.4728, 0.3381, 0.8029], ["Ti", 0.3404, 0.4827, 0.9358], ["O", 0.7467, 0.7055, 0.8139], ["O", 0.4729, 0.7719, 0.7484], ["O", 0.8447, 0.1698, 0.6434], ["O", 0.0253, 0.7529, 0.8007], ["O", 0.6548, 0.9656, 0.8049], ["O", 0.5153, 0.1414, 0.8132], ["O", 0.3342, 0.8247, 0.9145], ["O", 0.8959, 0.6134, 0.8638], ["O", 0.6106, 0.3451, 0.7537], ["O", 0.6791, 0.3614, 0.6439], ["O", 0.6521, 0.8272, 0.6456], ["Zr", 0.2111, 0.7, 0.6744], ["O", 0.2806, 0.0311, 0.9019], ["Ti", 0.1999, 0.9023, 0.801], ["Zr", 0.5038, 0.4082, 0.7256], ["N", 0.5075, 0.984, 0.8623], ["O", 0.1788, 0.6883, 0.8629], ["O", 0.653, 0.8212, 0.9591], ["O", 0.6335, 0.4627, 0.8449], ["O", 0.2594, 0.855, 0.7057], ["Zr", 0.3317, 0.4988, 0.6737], ["Ti", 0.985, 0.8223, 0.9412], ["Ti", 0.5153, 0.9781, 0.8232], ["O", 0.5056, 0.988, 0.6437], ["O", 0.5542, 0.088, 0.7547], ["O", 0.688, 0.516, 0.6939], ["O", 0.4986, 0.5116, 0.9606], ["N", 0.8351, 0.6808, 0.9596], ["N", 0.0217, 0.9985, 0.6431], ["Ti", 0.5718, 0.9204, 0.6706], ["O", 0.5894, 0.5769, 0.7569], ["N", 0.4226, 0.7754, 0.6875], ["Zr", 0.436, 0.1702, 0.7741], ["O", 0.9912, 0.4795, 0.6455], ["Zr", 0.667, 0.6536, 0.9331], ["Zr", 0.2895, 0.8897, 0.87], ["Zr", 0.4351, 0.909, 0.7291], ["O", 0.8542, 0.8241, 0.9121], ["O", 0.0872, 0.5191, 0.7907], ["O", 0.5394, 0.2545, 0.7027], ["O", 0.6338, 0.2601, 0.8695]]}, "definitions": "The barrier for holes is the channel's valence edge less the insulator's, and that for electrons is the insulator's conduction edge less the channel's. By our own rule, the glass's valence edge passes over one filled level for every 20 anions, which in oxides usually puts it 0.2 to 0.7 eV under the highest, and with nitrogen can put it further. Its conduction edge passes over up to as many empty levels that are spread over fewer than ten atoms.", "run_times": ["r²SCAN and HSE06 on the channel's crystal (4 atoms): 11 s on 16 vCPUs (Intel Xeon).", "melt, quench and vibrations of the glass with PET-MAD, 6 runs (107 atoms): 2,692 to 2,924 s each on 4 vCPUs (AMD EPYC).", "r²SCAN relaxation of the glass in the DFT code, 6 runs (107 atoms): 212 to 533 s each on 16 vCPUs (AMD EPYC, Intel Xeon).", "levels of the glass in the DFT code, once with HSE06 and twice with dielectric-dependent PBE0, 6 runs (107 atoms): 325 to 610 s each on 16 vCPUs (AMD EPYC, Intel Xeon).", "melt and quench of the insulator on the channel with PET-MAD, 10 runs (289 atoms): 1,182 to 1,718 s each on 16 vCPUs (AMD EPYC).", "r²SCAN relaxation of the stack in the DFT code, 10 runs (379 atoms): 376 to 1,100 s each on 16 vCPUs (AMD EPYC, Intel Xeon)."]}